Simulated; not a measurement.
{"formula": "Hf7ZrO16", "space_group": "P1", "property": "barrier to an ion's migration", "of": {"ion": "O", "charge": -2, "mechanism": "vacancy", "path": "the easiest that leads in all three directions"}, "method": {"name": "r²SCAN in a supercell, on paths from nudged elastic bands in the learned potential PET-MAD", "program": "The DFT code, with UPET 0.3.1 and ASE 3.30 for the paths", "known_error": "For doubly charged ions in crystals without moments we have compared only four barriers with measurements, which plain r²SCAN missed by 0.1 to 0.3 eV, three of them too low."}, "notes": ["The barrier is the least energy, above the lowest form of one isolated vacancy, at which the hops that were found join into one network in three directions. The energy to make the vacancy, its binding to other defects, and zero-point motion are left out.", "The supercell has 96 atoms and repeats every 10.1 Å, with the crystal's lattice held. The vacancy is made by removing O²⁻, against a uniform background charge, so no polaron goes with it.", "The potential's own figures and the neighbours at the saddle come from structures that the learned potential PET-MAD relaxed and DFT didn't. The potential was trained on r²SCAN, and has no notion of charge.", "An element's sites are numbered in the order in which the structure lists them.", "The search follows a limited number of forms and hops, and can miss a lower path.", "Fixed settings of the search for hops, unless a run says otherwise: BFGS relaxes the defect's forms to 0.015 eV/Å or for 150 steps, whichever comes first. Each hop is first relaxed halfway along, in up to 5 of the roomiest ways past the atoms in between. Only hops that may bear on a barrier, and a few more, get a band, by one of those ways. Another way gets one only if its middle lies below that band's top, so a lower way can be missed. A band starts with 5 to 9 images between its ends, and has springs of 1 eV/Å² and the improved tangent. FIRE moves it to 0.3 eV/Å or for 25 steps, and then, with its top image climbing and looser limits for the others, to 0.04 eV/Å or for 80 steps. A band that passes a resting place is split there. A top image that hasn't settled is then moved on its own, by BFGS. A hop is given up if its ends relax to other places, if over 0.12 eV/Å is left on its top image, or if an atom jumps over 2.2 Å between images. In a larger cell BFGS relaxes each form and saddle to 0.01 eV/Å or for 110 steps, with a saddle kept from moving along its band. Any band still running 120 minutes into the search is stopped, and so is any relaxation at 180 minutes.", "Fixed settings of DFT's correction of a hop: it takes up to 10 quasi-Newton steps, which start from the potential's force constants and move no atom over 0.2 Å. They end once the next is predicted to change the energy by under 0.02 eV, or 0.06 after the last that is allowed, and that change is added. A saddle whose first forces reach 0.15 eV/Å (rms) is also tested by a step off it, if any step is left.", "The values leave out spin–orbit coupling.", "The remaining notes are on the crystal's structure and ground state.", "The gap in r²SCAN is typically 20 to 30% too narrow, by our tests."], "caution": "Some of these results are doubtful; see the notes after them.", "values": {"barrier_in_all_three_directions_eV": 0.81, "hops_calculated_in_DFT": [{"between": "O14 and O1", "length_Å": 2.81, "saddle_above_the_lowest_form_eV": 0.57}, {"between": "O14 and O9", "length_Å": 2.81, "saddle_above_the_lowest_form_eV": 0.59}, {"between": "O13 and O4", "length_Å": 2.81, "saddle_above_the_lowest_form_eV": 0.62}, {"between": "O9 and O7", "length_Å": 2.52, "direction": "along [1 2 −1]", "saddle_above_the_lowest_form_eV": 0.62}, {"between": "O13 and O9", "length_Å": 2.72, "saddle_above_the_lowest_form_eV": 0.63}, {"between": "O12 and O5", "length_Å": 2.81, "saddle_above_the_lowest_form_eV": 0.63}, {"between": "O13 and O3", "length_Å": 2.53, "saddle_above_the_lowest_form_eV": 0.63}, {"between": "O14 and O4", "length_Å": 2.71, "saddle_above_the_lowest_form_eV": 0.64}, {"between": "O13 and O12", "length_Å": 2.81, "saddle_above_the_lowest_form_eV": 0.64}, {"between": "O1 and O6", "length_Å": 2.82, "saddle_above_the_lowest_form_eV": 0.66}, {"between": "O14 and O10", "length_Å": 2.52, "saddle_above_the_lowest_form_eV": 0.66}, {"between": "O14 and O12", "length_Å": 2.72, "saddle_above_the_lowest_form_eV": 0.66}, {"between": "O9 and O6", "length_Å": 2.81, "saddle_above_the_lowest_form_eV": 0.66}, {"between": "O4 and O5", "length_Å": 2.83, "saddle_above_the_lowest_form_eV": 0.68}, {"between": "O1 and O13", "length_Å": 2.72, "saddle_above_the_lowest_form_eV": 0.68}, {"between": "O1 and O15", "length_Å": 2.52, "direction": "along [1 2 −1]", "saddle_above_the_lowest_form_eV": 0.7}, {"between": "O4 and O6", "length_Å": 2.71, "saddle_above_the_lowest_form_eV": 0.71}, {"between": "O1 and O5", "length_Å": 2.72, "saddle_above_the_lowest_form_eV": 0.72}, {"between": "O9 and O5", "length_Å": 2.73, "saddle_above_the_lowest_form_eV": 0.73}, {"between": "O5 and O11", "length_Å": 2.54, "saddle_above_the_lowest_form_eV": 0.74}, {"between": "O12 and O6", "length_Å": 2.72, "saddle_above_the_lowest_form_eV": 0.74}, {"between": "O4 and O8", "length_Å": 2.53, "direction": "along [2 1 −1]", "saddle_above_the_lowest_form_eV": 0.74}, {"between": "O3 and O16", "length_Å": 2.54, "saddle_above_the_lowest_form_eV": 0.76}, {"between": "O16 and O11", "length_Å": 2.54, "saddle_above_the_lowest_form_eV": 0.77}, {"between": "O7 and O2", "length_Å": 2.54, "saddle_above_the_lowest_form_eV": 0.77}, {"between": "O7 and O10", "length_Å": 2.53, "saddle_above_the_lowest_form_eV": 0.78}, {"between": "O3 and O8", "length_Å": 2.54, "saddle_above_the_lowest_form_eV": 0.8}, {"between": "O7 and O3", "length_Å": 2.65, "saddle_above_the_lowest_form_eV": 0.81}, {"between": "O7 and O11", "length_Å": 2.65, "saddle_above_the_lowest_form_eV": 0.83}, {"between": "O2 and O15", "length_Å": 2.54, "saddle_above_the_lowest_form_eV": 0.85}, {"between": "O11 and O8", "length_Å": 2.55, "saddle_above_the_lowest_form_eV": 0.87}, {"between": "O16 and O10", "length_Å": 2.65, "saddle_above_the_lowest_form_eV": 0.87}, {"between": "O16 and O2", "length_Å": 2.65, "saddle_above_the_lowest_form_eV": 0.88}, {"between": "O2 and O8", "length_Å": 2.65, "saddle_above_the_lowest_form_eV": 0.91}, {"between": "O1 and O7", "length_Å": 2.82, "saddle_above_the_lowest_form_eV": 0.92}, {"between": "O14 and O2", "length_Å": 2.82, "direction": "along [2 1 −1]", "saddle_above_the_lowest_form_eV": 0.93}, {"between": "O4 and O16", "length_Å": 2.82, "saddle_above_the_lowest_form_eV": 0.94}, {"between": "O3 and O15", "length_Å": 2.65, "saddle_above_the_lowest_form_eV": 0.95}, {"between": "O11 and O15", "length_Å": 2.67, "saddle_above_the_lowest_form_eV": 0.96}, {"between": "O10 and O8", "length_Å": 2.66, "saddle_above_the_lowest_form_eV": 0.96}, {"between": "O13 and O11", "length_Å": 2.82, "direction": "along [1 2 −1]", "saddle_above_the_lowest_form_eV": 0.98}, {"between": "O5 and O3", "length_Å": 2.82, "direction": "along [1 2 −1]", "saddle_above_the_lowest_form_eV": 0.98}, {"between": "O12 and O8", "length_Å": 2.82, "saddle_above_the_lowest_form_eV": 0.99}, {"between": "O6 and O10", "length_Å": 2.82, "direction": "along [2 1 −1]", "saddle_above_the_lowest_form_eV": 1.03}, {"between": "O9 and O15", "length_Å": 2.84, "saddle_above_the_lowest_form_eV": 1.05}], "energy_above_the_lowest_form_eV": {"O14": 0.0, "O13": 0.05, "O1": 0.05, "O9": 0.06, "O12": 0.07, "O6": 0.08, "O4": 0.08, "O5": 0.12, "O7": 0.12, "O3": 0.14, "O16": 0.17, "O11": 0.19, "O2": 0.19, "O10": 0.23, "O8": 0.24, "O15": 0.28}, "neighbours_of_the_moving_ion": {"at_the_limiting_saddle": "2 Hf at 1.96 to 1.99 Å and 7 O at 2.58 to 2.87 Å", "nearest_other_atom_there": "Hf at 3.01 Å", "nearest_Hf_there_had_they_not_moved": "1.69 to 1.87 Å", "nearest_Hf_when_it_is_on_its_lattice_site": "4 at 2.12 to 2.25 Å"}, "by_the_learned_potential_alone": {"barrier_in_all_three_directions_without_size_correction_eV": 0.89, "energies_along_the_limiting_hop_without_size_correction_eV": [0.17, 0.3, 0.6, 0.89, 0.77, 0.43, 0.17], "limiting_hop_bows_by_Å": 0.3}}, "structure": {"cell": {"a": 7.137, "b": 7.146, "c": 7.276, "alpha": 119.25, "beta": 119.16, "gamma": 90.33}, "sites": [["Hf", "1a", 0, 0, 0], ["Hf", "1a", 0.0167, 0.0165, 0.4999], ["Hf", "1a", 0.0326, 0.5323, 0.5653], ["Hf", "1a", 0.0493, 0.5493, 0.065], ["Hf", "1a", 0.4997, 0.4991, 0.0001], ["Hf", "1a", 0.5324, 0.0313, 0.5646], ["Hf", "1a", 0.5497, 0.0486, 0.0646], ["Zr", "1a", 0.5174, 0.5161, 0.5013], ["O", "1a", 0.0004, 0.8604, 0.6645], ["O", "1a", 0.1216, 0.3709, 0.7642], ["O", "1a", 0.1782, 0.928, 0.3012], ["O", "1a", 0.1861, 0.5481, 0.398], ["O", "1a", 0.3207, 0.1787, 0.1639], ["O", "1a", 0.3693, 0.7268, 0.8975], ["O", "1a", 0.389, 0.1384, 0.8005], ["O", "1a", 0.4096, 0.6602, 0.2634], ["O", "1a", 0.5011, 0.359, 0.6654], ["O", "1a", 0.6224, 0.8726, 0.7653], ["O", "1a", 0.6784, 0.4272, 0.2992], ["O", "1a", 0.6877, 0.0481, 0.3991], ["O", "1a", 0.8202, 0.6811, 0.1643], ["O", "1a", 0.8688, 0.2279, 0.8988], ["O", "1a", 0.8918, 0.6402, 0.802], ["O", "1a", 0.9104, 0.1598, 0.2646]], "relaxed_in": "r²SCAN", "starting_structure": "an ordered model of a disordered alloy, made by putting other elements into a structure from the Materials Project or the Crystallography Open Database and relaxing it with the learned potential PET-OMat"}, "ground_state": {"method": "r²SCAN", "program": "dft", "energy_above_hull_meV_per_atom": 20, "magnetic_order": "none"}, "notes_on_the_results": {"notes": ["As the potential relaxes it in this supercell, without DFT, the vacancy is lowest at O14. It is 0.04 eV higher at O1, 0.04 eV higher at O13, 0.06 eV higher at O12 and 0.07 eV higher at O9.", "For the limiting saddle, 10 of the other forms and 41 of the other saddles, DFT's energy is that of a structure which the potential relaxed and DFT didn't, since DFT's forces on it were already small.", "The barrier isn't corrected for the strain between the defect and its periodic copies, which is often worth 0.1 eV. The potential's correction, from a cell of 288 atoms (12.7 Å), wasn't applied, since its energies shift there against each other by up to 0.33 eV, which is more than strain would explain, so the cell's size may matter more than usual.", "On the potential's vacancy and saddle, r²SCAN found forces of 0.06 eV/Å (rms). Relaxing the vacancy in r²SCAN moved atoms by up to 0.06 Å. That took 1 step for the vacancy.", "Of 120 candidate hops, the potential has a finished band for 56. With no correction for the cell's size, it has the limiting hop's top at 0.89 eV. The lowest hops that this calculation left to the potential are one from O12 to O16, of 2.53 Å along [2 1 −1], with its top at 0.76 eV; one from O6 to O2, of 2.53 Å, at 0.79 eV; one from O10 to O15, of 2.55 Å, at 1.04 eV. Those with no finished band include one from O9 to O3, of 2.79 Å, whose roughly relaxed middle lies at 1.82 eV.", "The easiest path, which crosses the crystal along [011], takes 0.66 eV, by a calculation that rests partly on structures which only the potential relaxed.", "In the supercell the potential has 0.73 eV for the saddle that limits its own easiest path, and on the same structures, with no atom moved, a second potential, PET-OMat, has 0.71 eV."]}, "run_times": {"this_property": ["The learned potential PET-MAD, relaxations and nudged elastic bands for a vacancy's hops, then single points of the smaller cell in PET-OMat (95 atoms, at least 56 paths, minima and saddles relaxed again with 287 atoms): 32 min on 16 vCPUs (AMD EPYC).", "The learned potential PET-MAD, finite-difference Hessian to precondition DFT's steps, 61 runs (95 atoms): 70 s to 2.2 min each on 4 vCPUs, summing to 1.8 h.", "r²SCAN single point, 70 runs (95 atoms, 1 k-point, charged cell): 29 s to 2.2 min each on 4 vCPUs, summing to 60 min.", "Together these used 20 vCPU-hours."]}}